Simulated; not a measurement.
{"formula": "Ba2Zn2In", "space_group": "C2/m", "property": "orbital make-up of the electronic states", "method": {"name": "r²SCAN, with Löwdin's projections of the states", "program": "our DFT code", "known_error": "In our tests on 61 crystals, our DFT code and VASP agreed within 0.05 eV on a centre and 1 point on a share nine times in ten, but another choice of orbitals often changes a share by 10 to 60% of itself, and typically moves a centre by 0.1 eV, or by 0.3 for an early metal's d and 0.7 for a metal's p."}, "notes": ["Our DFT code projects the states on free atoms' orbitals, made orthogonal by Löwdin's method, and our own script averages over energy, so counts and shares are approximate.", "A shell's centre is the mean energy of the middle 80% of its filled states, over all its element's atoms, and its marks are the means around their 10% and 90% points. Its count includes its share of the bonds, so a formally empty shell has one too.", "In our tests against measurement (in arXiv:1505.05245 and arXiv:2007.11150), r²SCAN put the d states of Zn and Cd 1.6 to 3.2 eV too high.", "Energies are from the Fermi level, and states are counted down to −17 eV. A shell may have gaps between its marks, so its centre is a mean and needn't be a level. Weight in a distant band can pull a mark far out, and the centre too.", "Densities of states are of both spins, and are converged to about 5%, except beside narrow peaks and in dips. Those at the Fermi level are averaged over about 0.1 eV, so beside a steep edge they take in its tail.", "The rest of the states lies in shells that aren't named, such as most elements' outer s, or in no orbital, as between the atoms. Most metals' empty p shells aren't projected on, so their neighbours' counts and shares take in part of that weight.", "The empty d shell of Ba is projected on for the shares, and not for the counts.", "The d shell of Ba is wide enough to take in part of the neighbours' states, so its weight at the Fermi level can be too high.", "These states are calculated without spin–orbit coupling, which would split Ba 5p and In 5p."], "values": {"filled_shells": {"Ba 5p": {"electrons_per_atom": 6.0, "centre_eV": -14.14, "lower_mark_eV": -14.5, "upper_mark_eV": -13.8}, "Zn 3d": {"electrons_per_atom": 10.0, "centre_eV": -7.15, "lower_mark_eV": -7.4, "upper_mark_eV": -7.0}, "In 5s": {"electrons_per_atom": 1.7, "centre_eV": -5.13, "lower_mark_eV": -7.1, "upper_mark_eV": -2.2}, "In 5p": {"electrons_per_atom": 3.4, "centre_eV": -1.52, "lower_mark_eV": -5.8, "upper_mark_eV": -0.2}}, "states_at_the_fermi_level_per_eV_per_atom": 0.75, "mean_states_per_eV_per_atom_in_ranges_from_the_fermi_level": {"−1.5 to 0 eV": 0.64, "−0.3 to 0 eV": 0.83, "0 to 0.3 eV": 0.83, "0 to 1.5 eV": 0.68}, "shares_at_the_fermi_level_percent": {"Ba 5d": 50, "In 5p": 27, "In 5s": 1, "the rest": 22}, "states_at_the_fermi_level_per_eV_per_atom_of_its_element": {"Ba 5d": 0.93, "Zn 3d": 0.008, "In 5s": 0.033, "In 5p": 1.02}}, "structure": {"cell": {"a": 11.738, "b": 5.126, "c": 12.13, "beta": 119.44}, "sites": [["Ba", "4i", 0.0218, 0, 0.3365], ["Ba", "4i", 0.216, 0, 0.1214], ["Zn", "4i", 0.368, 0, 0.4528], ["Zn", "4i", 0.4902, 0, 0.8943], ["In", "4i", 0.2736, 0, 0.6484]], "relaxed_in": "r²SCAN", "starting_structure": "a calculated one from the Alexandria database"}, "ground_state": {"method": "r²SCAN", "program": "our DFT code", "energy_above_hull_meV_per_atom": 60, "magnetic_order": "none"}, "notes_on_the_results": {"notes": ["Within 1.5 eV of the Fermi level the density of states, per eV and atom and averaged over about 0.1 eV, is highest (0.94) at +1.30 eV. Within 1.5 eV of the Fermi level it is lowest (0.33) at the lower end of that range.", "The remaining notes are on the crystal's structure and ground state.", "Another structure of this formula, one from Alexandria in space group Immm, lies 18 meV per atom below the crystal."]}, "run_times": {"this_property": ["Our DFT code, r²SCAN single point with density of states, 2 runs (10 atoms, 8×8×8 k-mesh, 14×14×14 k-mesh for the density of states): 3.1 to 3.3 min each on 16 vCPUs (Intel Xeon).", "Of these, the runs added for the analysis of the shells (methods run: r²SCAN) used 50 vCPU-minutes.", "Of these, the runs added for the analysis of the Fermi level (methods run: r²SCAN) used 53 vCPU-minutes.", "A calculation may also rest on runs that weren't added for it."]}}